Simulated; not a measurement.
{"formula": "K3Fe(PO4)2", "space_group": "P-3m1", "property": "relaxed structure and formation energy", "method": {"name": "r²SCAN+U (U = 2.5 eV on Fe)", "program": "dft", "known_error": "On oxides and halides with a U in our tests, it missed measured formation enthalpies by 0.03 eV per atom and volumes by 1% on average. Its competing phases and elements may have used any of our builds. Put on one zero, their energies agreed within 0.13 meV per atom in nine of ten, but about one magnetic run in fifty ended in another state."}, "notes": ["A learned potential took the relaxation's first steps, and DFT finished it. No distortion of lower symmetry was looked for, except any that an order of spins or orbitals brings, so the crystal may be unstable against one.", "The hull is built from a list of measured and predicted phases of these elements, in the same method. Most of those were relaxed by a learned potential and then loosely by DFT, which in a few left the potential's cell as it was.", "The energies of the metals with a U, and of O₂, F₂ and Cl₂, each have a shift that is fitted to measured formation enthalpies.", "A label such as K1 counts that element's sites, in the structure's order.", "The formation energy is relative to bcc K, Fe's fitted energy, black P (measured enthalpies usually start from red P or else from white P, which lies higher) and O₂'s fitted energy.", "Its gap is called direct or indirect in the zone of the magnetic cell, which is twice as large as the crystal's primitive cell and folds its bands.", "In our tests on oxides, the gap in r²SCAN with a U missed measured ones by 0.5 eV on average, and was about as often too wide as too narrow.", "r²SCAN+U can choose the wrong magnetic order, or give one to a crystal that really has none."], "values": {"formation_energy_eV_per_atom": -2.404, "energy_above_hull_meV_per_atom": 11, "band_gap_eV": 2.1, "gap_is_direct": true, "least_direct_gap_eV": 2.1, "density_g_per_cm3": 3.2, "volume_Å3_per_atom": 13.47, "magnetic_order": "antiferromagnetic", "kind_of_order_is_decided_in_this_method": true, "net_moment_μB_per_formula_unit": 0.0, "dimensions_of_bonding": 3, "is_polar": false, "nearest_neighbours_Å": {"P–O": 1.51, "Fe–O": 2.02, "K–O": 2.57}, "neighbours": {"K1": "12 O (6 at 3.06 and 6 at 3.16 Å)", "K2": "7 O (1 at 2.57 and 6 at 2.75 Å) [3 more O at 3.24 Å]", "Fe": "6 O at 2.02 Å [FeO₆ octahedron]", "P": "4 O (1 at 1.51 and 3 at 1.55 Å)", "O1": "1 P at 1.51 Å and 4 K (1 at 2.57 and 3 at 3.16 Å)", "O2": "1 P at 1.55 Å, 1 Fe at 2.02 Å (P–O–Fe 165°) and 3 K (2 at 2.75 and 1 at 3.06 Å)"}, "shortest_distances_of_other_pairs_Å": {"K–Fe": 3.56, "K–K": 3.71}, "lowest_mixture_of_other_formulas": [{"formula": "K3Fe2(PO4)3", "space_group": "C2/c", "share_of_atoms": 0.476, "formation_energy_eV_per_atom": -2.378, "structure_is_from": "the Materials Project"}, {"formula": "K4P2O7", "space_group": "C2", "share_of_atoms": 0.464, "formation_energy_eV_per_atom": -2.527, "structure_is_by_analogy": true}, {"formula": "Fe2O3", "space_group": "R-3c", "share_of_atoms": 0.059, "formation_energy_eV_per_atom": -1.703, "structure_is_from": "the Materials Project"}], "energy_above_that_mixture_meV_per_atom": 3}, "structure": {"cell": {"a": 5.388, "c": 7.499}, "sites": [["K", "1a", 0, 0, 0], ["K", "2d", "1/3", "2/3", 0.2702], ["Fe", "1b", 0, 0, 0.5], ["P", "2d", "1/3", "2/3", 0.726], ["O", "2d", "1/3", "2/3", 0.9269], ["O", "6i", 0.1768, 0.8232, 0.6556]], "relaxed_in": "r²SCAN+U (U = 2.5 eV on Fe)", "before_relaxation": {"source": "a calculated one, made by putting other elements into a structure from the Materials Project or the Crystallography Open Database and relaxing it with the learned potential PET-OMat", "space_group": "P-3m1", "cell": {"a": 5.424, "c": 7.778}, "sites": [["K", "1a", 0, 0, 0], ["K", "2d", "1/3", "2/3", 0.2544], ["Fe", "1b", 0, 0, 0.5], ["P", "2d", "1/3", "2/3", 0.7187], ["O", "2d", "1/3", "2/3", 0.9149], ["O", "6i", 0.1762, 0.8238, 0.6524]]}}, "notes_on_the_results": {"notes": ["Through its 6 O, Fe shares corners with 6 P. Through its 4 O, P shares corners with 3 Fe. That count leaves out K.", "The crystal lies 11 meV per atom above another structure of this formula, one built by analogy with a form of Na₃FeP₂O₈, in space group C2/c. That structure has a formation energy of −2.415 eV per atom and 13.4 Å³ per atom, and is listed with 28 atoms in its primitive cell. On its own mesh of k-points, that structure's gap is 2.4 eV in r²SCAN+U (a full calculation may find another magnetic order, and a gap that differs by about 1 eV).", "Occupations of the d shells' natural orbitals, out of 1 for each spin, with U = 2.5 eV on Fe: Fe, majority 1.00 × 3, 0.99 × 2 and minority 0.19 × 2, 0.11, 0.10 × 2."]}, "run_times": {"relaxation_and_ground_state": ["The learned potential PET-OMat, first guess at the structure, which DFT may not use (14 atoms): 8 s on 4 vCPUs (AMD EPYC).", "r²SCAN+U single point, 7 runs: from 6 s (14 atoms, 72 k-points, spin-polarised, light settings) to 17 s (14 atoms, 75 k-points, spin-polarised) on 4 vCPUs, summing to 79 s.", "r²SCAN+U single point, 4 runs (spin-polarised): from 7 s (28 atoms, 36 k-points, light settings) to 27 s (28 atoms, 144 k-points) on 16 vCPUs (Intel Xeon), summing to 64 s.", "r²SCAN+U relaxation (14 atoms, 75 k-points, spin-polarised, 7 steps): 13 s on 16 vCPUs (Intel Xeon).", "r²SCAN+U single point with band energies, 2 runs (28 atoms, 144 k-points, spin-polarised): 26 s (bands at 26 k-points) and 29 s (bands at 74 k-points) on 16 vCPUs.", "Together these used 41 vCPU-minutes."]}}